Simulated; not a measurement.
{"material": "amorphous SiO₂/largely crystalline HfO₂ with an oxide layer of 75% Ta and 25% Ca", "family": "dipole layers between amorphous silica and largely crystalline hafnia", "design": {"dopant": "Ca", "codopant": "Ta", "share": 75}, "added_cations_1e14_per_cm2": {"Ca": 1.81, "Ta": 5.44}, "method": "Learned potentials made this structure. NEP89 quenched the two films, and PET-MAD relaxed them, and then, with every mass set to 25 u, melted the middle of the stack at 5000 K, held it at 3200 K for 4.5 ps, cooled it to 1400 K in 9 ps and then to 100 K, and relaxed it. r²SCAN at 500 eV (PAW, Γ point, dipole correction) then relaxed it for up to 12 steps, towards 0.12 eV/Å. Atoms tagged 0 stayed where the potentials put them, and those tagged 2 moved as one body. The undoped stacks' and crystalline oxides' values were calculated beforehand in the DFT code, with the same PAW files. A threshold shift is the vacuum step of a blank, which is the same stack with a layer of HfO₂, less this stack's.", "check_against_measurements": "This method missed its check: for six elements, differences between mean shifts were 0.32 V off, where 0.25 was allowed and predicting no change gives 0.44. That supports a large change's direction, and not its size. The other quantities are unchecked. No measured shift was compared for Ca.", "limits": "There is no silicon channel, gate metal or fixed charge, and the layer was put at the interface by hand. The potentials have no explicit long-range electrostatics. PET-MAD's energies favour large dipoles more than r²SCAN's do, so it probably exaggerates differences between layers. The slab's free faces can set its gap. The melt's height is fixed by an assumed volume for each oxide, which the added thickness mostly repeats.", "note": "This is one small glass. Its step scatters from glass to glass by 0.6 to 1.2 V, depending on the layer, so only the mean of many is a prediction. A state's shares are as the DFT code divides it among the atoms, and another division would give other shares.", "zero_of_the_shifts": "The blank only adds HfO₂ to HfO₂, which should shift nothing, yet its vacuum step lies 0.26 ± 0.05 V from that of the stack with no layer, for an unknown cause. So the zero of these shifts is unsure by about that much, and those from the blank were mostly more negative than the measured ones.", "threshold_shift_of_all_cells_V": {"mean": -0.268, "standard_error": 0.07, "cells": 128, "mean_from_the_stack_with_no_layer": -0.003}, "r2SCAN": {"vacuum_step_hafnia_less_silica_eV": -0.927, "slab_gap_eV": 3.506, "highest_filled_state_shares": {"O": 0.95, "Si": 0.04, "Hf": 0.0, "Ca": 0.01, "Ta": 0.0}, "lowest_empty_state_shares": {"O": 0.57, "Si": 0.42, "Hf": 0.0, "Ca": 0.01, "Ta": 0.0}, "threshold_shift_V": -0.534, "largest_force_left_eV_per_angstrom": 0.073, "dopants": {"Ca": {"effective_coordination_number": 4.57, "oxygen_bond_angstrom": 2.319, "share_of_its_oxygens_on_Si": 0.4, "share_of_its_oxygens_on_Hf": 0.6}, "Ta": {"effective_coordination_number": 4.91, "oxygen_bond_angstrom": 1.929, "share_of_its_oxygens_on_Si": 0.19, "share_of_its_oxygens_on_Hf": 0.63}}, "Si_O_Si_bridges": 42, "oxygens_on_one_Si": 11, "O_O_bonds": 0}, "structure_from_the_learned_potentials": {"cell_angstrom": [10.5, 10.5, 30.0], "elements": "O Si O O O O O O O O O O O Si Si Si O O Si Si O O O O Si Si O Si Si O Si O Si O O O O Si O Si Si O O O Si O O O O O Si O O O O O O O Si O Si O Si O O Si Si Si Si O O O Hf O O Hf Hf O O O O O O O O O O O O Hf O O O Hf O Hf O O O O O O Hf O Hf O O Hf Hf Hf O O Hf O O O Hf Hf O O O O Hf O Hf Hf O Hf O Hf O Hf O O Hf Hf O O O Hf O O O Hf O Ca Ta Ta O Ta O O O Ca O O Ta O O Ta O O O O Ta O O O O", "tags": "0110011100010000110011011111000110010011100000101001011000011110001100111112112222211121222111121121222111221121222211221121212211222112221112121111111111111111111111111", "positions_angstrom": [[9.02, 7.674, 6.336], [7.752, 8.826, 9.599], [2.477, 6.73, 11.346], [6.569, 7.898, 8.945], [5.704, 0.952, 7.987], [2.336, 8.54, 12.977], [0.721, 5.234, 16.209], [2.557, 1.898, 9.817], [7.184, 9.766, 6.398], [5.627, 4.313, 5.77], [6.888, 3.154, 7.654], [1.21, 3.545, 11.53], [9.786, 10.264, 6.295], [10.114, 6.482, 6.674], [3.222, 9.884, 6.616], [6.782, 3.162, 6.026], [0.004, 7.463, 12.967], [8.918, 6.009, 14.951], [4.653, 4.762, 7.035], [9.652, 3.538, 6.31], [5.558, 5.669, 10.5], [0.394, 5.906, 10.525], [3.261, 10.345, 8.168], [2.171, 9.882, 10.499], [1.464, 4.624, 14.843], [1.922, 6.118, 9.953], [8.075, 9.298, 11.008], [9.248, 6.416, 13.409], [9.175, 4.836, 8.932], [6.327, 1.685, 5.535], [5.993, 0.391, 6.463], [6.186, 9.286, 13.009], [2.33, 10.002, 12.181], [0.166, 2.249, 6.169], [3.303, 5.57, 6.611], [9.643, 5.036, 12.65], [5.41, 5.811, 8.001], [2.508, 6.942, 7.028], [1.703, 5.731, 13.64], [5.404, 4.1, 11.03], [7.082, 8.147, 13.765], [2.224, 7.022, 8.62], [3.272, 8.268, 6.535], [9.987, 6.098, 8.266], [8.67, 9.215, 6.826], [1.891, 0.118, 5.994], [8.338, 8.808, 14.556], [4.352, 3.371, 7.872], [6.394, 3.934, 12.278], [10.084, 5.055, 5.863], [0.534, 0.724, 6.698], [9.418, 3.957, 10.277], [1.067, 7.062, 6.316], [1.06, 0.298, 12.658], [5.84, 2.891, 9.995], [8.748, 9.251, 8.448], [8.274, 3.358, 5.454], [9.363, 3.619, 7.893], [5.638, 2.512, 8.46], [3.874, 3.689, 11.401], [5.146, 10.468, 13.454], [4.864, 5.985, 16.964], [10.445, 4.548, 11.352], [4.597, 10.316, 5.895], [0.81, 0.624, 8.327], [6.348, 6.304, 9.201], [2.517, 3.346, 10.559], [1.655, 7.095, 12.757], [2.168, 0.381, 9.217], [7.698, 5.417, 9.196], [3.857, 0.069, 12.48], [2.422, 4.623, 9.52], [9.457, 5.943, 17.03], [1.84, 9.353, 19.002], [8.856, 6.577, 19.128], [1.999, 0.843, 24.113], [1.784, 0.155, 20.45], [3.425, 6.102, 20.515], [3.748, 7.242, 24.545], [3.748, 10.049, 24.486], [7.247, 10.051, 24.493], [7.25, 1.992, 24.544], [3.749, 4.8, 24.491], [6.771, 0.957, 20.355], [7.364, 4.259, 20.757], [2.388, 7.359, 15.906], [8.989, 4.846, 22.537], [10.212, 7.772, 16.896], [8.998, 7.568, 22.73], [8.998, 0.846, 24.116], [5.497, 10.094, 22.532], [3.468, 9.484, 17.06], [5.321, 3.756, 18.856], [7.336, 7.907, 18.915], [0.52, 8.897, 20.991], [1.999, 6.094, 24.118], [6.066, 6.638, 19.681], [7.089, 10.334, 16.56], [8.988, 10.095, 22.531], [7.65, 4.91, 17.104], [7.246, 4.802, 24.499], [5.498, 4.846, 22.536], [5.5, 0.845, 24.117], [8.676, 2.597, 13.322], [5.43, 4.999, 20.399], [3.617, 8.856, 20.938], [3.748, 1.99, 24.543], [0.249, 3.431, 23.018], [3.764, 2.497, 18.938], [2.012, 7.662, 20.263], [1.996, 4.842, 22.535], [9.555, 0.453, 14.892], [3.75, 8.68, 23.014], [1.999, 2.316, 22.726], [5.499, 7.567, 22.732], [1.996, 10.091, 22.53], [2.863, 5.704, 16.958], [9.242, 5.116, 20.404], [0.246, 10.05, 24.483], [0.25, 7.242, 24.543], [7.252, 8.929, 20.833], [3.812, 0.878, 20.199], [0.249, 8.679, 23.013], [8.687, 9.516, 18.609], [7.249, 3.436, 23.02], [8.579, 0.112, 20.286], [7.25, 7.244, 24.546], [3.749, 3.431, 23.017], [0.222, 3.559, 20.788], [5.362, 10.078, 20.42], [0.25, 1.991, 24.542], [8.997, 6.096, 24.121], [5.501, 2.318, 22.731], [0.617, 6.141, 20.629], [9.025, 9.418, 16.418], [5.5, 6.095, 24.121], [8.999, 2.319, 22.729], [0.248, 4.8, 24.488], [0.617, 3.317, 14.409], [2.021, 4.684, 20.391], [3.684, 3.499, 20.869], [1.999, 7.565, 22.728], [10.457, 0.976, 20.395], [7.248, 8.685, 23.017], [6.094, 7.29, 14.698], [9.634, 9.83, 12.823], [9.649, 2.247, 15.079], [10.431, 2.458, 18.802], [7.838, 2.595, 15.638], [1.734, 8.664, 17.115], [5.68, 9.278, 18.574], [2.565, 4.192, 18.485], [8.71, 1.773, 18.926], [7.025, 2.741, 17.786], [1.942, 6.979, 18.354], [1.781, 1.774, 18.987], [6.925, 2.972, 13.836], [6.182, 4.429, 14.875], [4.77, 10.259, 14.996], [5.219, 10.262, 16.853], [2.923, 4.36, 15.472], [9.901, 4.325, 18.585], [5.943, 1.422, 13.475], [4.906, 1.487, 17.525], [6.436, 5.932, 16.02], [7.895, 7.103, 12.766], [10.343, 2.316, 16.91], [0.531, 10.001, 16.618], [7.575, 7.468, 16.935]]}, "structure_after_r2SCAN": {"cell_angstrom": [10.5, 10.5, 30.0], "elements": "O Si O O O O O O O O O O O Si Si Si O O Si Si O O O O Si Si O Si Si O Si O Si O O O O Si O Si Si O O O Si O O O O O Si O O O O O O O Si O Si O Si O O Si Si Si Si O O O Hf O O Hf Hf O O O O O O O O O O O O Hf O O O Hf O Hf O O O O O O Hf O Hf O O Hf Hf Hf O O Hf O O O Hf Hf O O O O Hf O Hf Hf O Hf O Hf O Hf O O Hf Hf O O O Hf O O O Hf O Ca Ta Ta O Ta O O O Ca O O Ta O O Ta O O O O Ta O O O O", "tags": "0110011100010000110011011111000110010011100000101001011000011110001100111112112222211121222111121121222111221121222211221121212211222112221112121111111111111111111111111", "positions_angstrom": [[9.02, 7.674, 6.336], [7.743, 8.846, 9.598], [2.561, 6.835, 11.302], [6.569, 7.898, 8.945], [5.704, 0.952, 7.987], [2.459, 8.645, 12.959], [0.885, 5.378, 16.142], [2.56, 1.909, 9.811], [7.184, 9.766, 6.398], [5.627, 4.313, 5.77], [6.888, 3.154, 7.654], [1.234, 3.563, 11.527], [9.786, 10.264, 6.295], [10.114, 6.482, 6.674], [3.222, 9.884, 6.616], [6.782, 3.162, 6.026], [0.114, 7.577, 12.886], [9.046, 6.184, 14.902], [4.653, 4.762, 7.035], [9.652, 3.538, 6.31], [5.538, 5.672, 10.484], [0.466, 5.93, 10.524], [3.261, 10.345, 8.168], [2.209, 9.898, 10.499], [1.621, 4.754, 14.793], [1.988, 6.137, 9.965], [8.095, 9.377, 10.978], [9.354, 6.555, 13.352], [9.175, 4.836, 8.932], [6.327, 1.685, 5.535], [5.993, 0.391, 6.463], [6.28, 9.413, 12.961], [2.439, 10.099, 12.166], [0.166, 2.249, 6.169], [3.303, 5.57, 6.611], [9.7, 5.14, 12.633], [5.41, 5.811, 8.001], [2.508, 6.942, 7.028], [1.811, 5.842, 13.576], [5.422, 4.11, 11.032], [7.215, 8.293, 13.69], [2.224, 7.022, 8.62], [3.272, 8.268, 6.535], [9.987, 6.098, 8.266], [8.67, 9.215, 6.826], [1.891, 0.118, 5.994], [8.491, 8.964, 14.439], [4.352, 3.371, 7.872], [6.479, 4.007, 12.226], [10.084, 5.055, 5.863], [0.534, 0.724, 6.698], [9.452, 3.997, 10.287], [1.067, 7.062, 6.316], [1.193, 0.431, 12.64], [5.841, 2.894, 9.992], [8.748, 9.251, 8.448], [8.274, 3.358, 5.454], [9.363, 3.619, 7.893], [5.638, 2.512, 8.46], [3.907, 3.666, 11.439], [5.255, 10.606, 13.393], [5.057, 6.136, 16.903], [10.49, 4.592, 11.354], [4.597, 10.316, 5.895], [0.81, 0.624, 8.327], [6.348, 6.304, 9.201], [2.552, 3.347, 10.58], [1.762, 7.212, 12.716], [2.168, 0.381, 9.217], [7.698, 5.417, 9.196], [3.971, 0.182, 12.407], [2.503, 4.642, 9.557], [9.639, 6.112, 16.974], [2.001, 9.559, 18.882], [9.048, 6.79, 19.045], [2.206, 1.099, 24.019], [2.014, 0.362, 20.338], [3.617, 6.34, 20.409], [3.955, 7.497, 24.45], [3.955, 10.304, 24.391], [7.454, 10.306, 24.399], [7.457, 2.248, 24.449], [3.956, 5.055, 24.396], [6.98, 1.173, 20.231], [7.565, 4.482, 20.678], [2.561, 7.516, 15.782], [9.196, 5.102, 22.443], [10.393, 7.938, 16.786], [9.204, 7.823, 22.635], [9.205, 1.101, 24.021], [5.704, 10.35, 22.437], [3.696, 9.553, 17.014], [5.532, 3.956, 18.779], [7.519, 8.122, 18.822], [0.728, 9.138, 20.897], [2.206, 6.349, 24.023], [6.263, 6.861, 19.614], [7.235, 10.422, 16.444], [9.194, 10.35, 22.437], [7.844, 5.069, 17.057], [7.453, 5.057, 24.404], [5.704, 5.101, 22.442], [5.707, 1.1, 24.022], [8.824, 2.687, 13.246], [5.633, 5.216, 20.309], [3.784, 9.12, 20.834], [3.955, 2.245, 24.449], [0.456, 3.686, 22.923], [3.971, 2.713, 18.836], [2.194, 7.881, 20.153], [2.203, 5.097, 22.44], [9.722, 0.584, 14.823], [3.957, 8.935, 22.92], [2.206, 2.571, 22.631], [5.706, 7.822, 22.637], [2.203, 10.346, 22.436], [3.059, 5.887, 16.858], [9.448, 5.339, 20.313], [0.453, 10.305, 24.388], [0.456, 7.497, 24.449], [7.466, 9.157, 20.736], [4.029, 1.113, 20.106], [0.456, 8.934, 22.919], [8.887, 9.729, 18.493], [7.456, 3.691, 22.926], [8.795, 0.323, 20.18], [7.457, 7.499, 24.451], [3.956, 3.686, 22.923], [0.434, 3.781, 20.696], [5.566, 10.306, 20.33], [0.457, 2.246, 24.448], [9.204, 6.352, 24.026], [5.708, 2.573, 22.637], [0.811, 6.366, 20.54], [9.21, 9.57, 16.321], [5.706, 6.35, 24.027], [9.206, 2.574, 22.635], [0.454, 5.056, 24.394], [0.782, 3.452, 14.343], [2.232, 4.912, 20.296], [3.884, 3.733, 20.776], [2.205, 7.82, 22.633], [10.676, 1.194, 20.292], [7.455, 8.94, 22.923], [6.255, 7.439, 14.651], [9.724, 10.034, 12.726], [9.825, 2.375, 15.019], [10.642, 2.661, 18.744], [8.018, 2.719, 15.573], [1.912, 8.822, 17.004], [5.87, 9.482, 18.508], [2.778, 4.401, 18.393], [8.913, 1.998, 18.87], [7.214, 2.921, 17.728], [2.114, 7.151, 18.25], [1.992, 1.977, 18.884], [7.08, 3.078, 13.774], [6.387, 4.569, 14.813], [4.854, 10.444, 14.932], [5.379, 10.434, 16.77], [3.094, 4.516, 15.398], [10.122, 4.538, 18.506], [6.089, 1.533, 13.399], [5.081, 1.674, 17.423], [6.632, 6.077, 15.955], [7.999, 7.223, 12.696], [10.514, 2.472, 16.842], [0.734, 10.164, 16.494], [7.766, 7.622, 16.862]]}, "run_times": ["melt and quench of 2 cells with the learned potential PET-MAD, 64 runs (169 atoms): 2,121 to 4,996 s each on 4 vCPUs (AMD EPYC, Intel Xeon).", "r²SCAN relaxation, 128 runs (169 atoms): 104 to 1,045 s each on 16 vCPUs (AMD EPYC, Intel Xeon).", "HSE06 single point, 4 runs (169 atoms): 406 to 755 s each on 16 vCPUs (AMD EPYC)."]}